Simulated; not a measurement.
{"pair": "Be–Ru", "atomic_numbers": [4, 44], "series": ["Short-range repulsion between Be and another atom", "Short-range repulsion between Ru and another atom"], "about": "The energy of two neutral atoms as they're pushed together, over that of the separate atoms in the same method. It sets how an ion scatters and slows in plasma etching, sputtering and implantation. Each value is that of the lowest electronic state found with the nuclei at rest. A real collision can be too fast to stay in that state, and can eject electrons, and in a solid the neighbours change the last few eV.", "method": "All-electron calculations in PySCF, spin-unrestricted, with scalar relativity (spin-free X2C), Gaussian nuclei, density fitting and no spin–orbit coupling. The basis is Dyall's uncontracted all-electron triple-zeta one, to which we added even-tempered diffuse functions, and d and f functions in its gaps. It has no counterpoise correction. Of the functionals, r²SCAN is the main one, and only ωB97M-V has a term for dispersion.", "search": "At each distance r²SCAN searched the spins and the numbers of filled σ, π, δ and φ orbitals, in the like double-zeta basis, with real orbitals and the symmetry C2v. It moved one electron at a time, tried the neighbouring distances' configurations and orbitals, and tried opposite spins on the two atoms. The other methods ranked up to twelve of its configurations within 2 eV of its lowest, in that basis. Its own lowest few and each of theirs were then run in the triple-zeta basis, where each method gives its lowest. They all start from r²SCAN's orbitals, so they can miss a state that it puts higher or lacks, as where Hartree–Fock would part the two spins further, or slide into another of the same symmetry. No solution's stability was tested, so one may be a saddle point, and too high. For each free atom, up to eight within 2 eV were run in every method. A d-block atom was also run from every high-spin filling of its s and d orbitals, and of their hybrids. Under about 100 eV, Hartree–Fock then made a like search of its own for the pair, and gives the lower of its two results. MP2 and CCSD(T) weren't run on that search's states.", "correlated_methods": "CCSD(T) is unrestricted MP2 in the triple-zeta basis, plus the difference between CCSD(T) and MP2 in the double-zeta one, without its highest empty orbitals. For the pair it's the lowest over the configurations that are lowest in r²SCAN, ωB97M-V or MP2. A run with an amplitude over 0.6 has broken down, and isn't counted, for the pair or for an atom. CCSD(T) also needs the same Hartree–Fock determinant in both bases. So under 100 eV it isn't given where a jump in the difference between their MP2 correlation energies suggests otherwise, as at about 0.2% of points. MP2 and CCSD(T) correlate the outer 30 of the 48 electrons, and are given only at distances where a gap still lies between those and the rest. In MP2 tests of four heavy pairs that freeze shallow shells, that raised the repulsion by up to 4% at 20 to 110 eV, and by up to 16% at a few eV.", "formulas": "ZBL, Kr–C and Molière aren't calculations of this pair. They're the general screened Coulomb formulas that simulators of sputtering and implantation use, with the last two on Firsov's screening length, as in SDTrimSP's manual (Mutzke et al., report IPP 2019-02).", "numerical_checks": "A sample of 89 pairs was searched again, about twice as widely. Atoms with open d shells are the hardest to search, and there is one such atom in 39 of those pairs, and two in 14. Of the sample's 1845 distances, the second search was over 0.05 eV lower at 5 (at worst by 0.08 eV, for Mg–La at 2.2 Å, or 4% of its energy of 2.11 eV), and the first at 4 (at worst by 0.12 eV, for Br–Zr at 2 Å, or 7.1% of its energy of -1.67 eV). At 24 test geometries of 12 pairs, a much finer grid, exact integrals on the same density, and dropping fewer nearly dependent functions each moved r²SCAN's repulsion by at most 0.004 eV, and at most 0.7%.", "lab_check": "This sort of pair hasn't been checked against measurements, which we have only for pairs of noble gases. Pairs of noble gases missed our check against 26 curves of 14 pairs, which were fitted to the scattering of fast beams between 1954 and 1974, and mostly come from one review (Leonas, Sov. Phys. Usp. 15, 266 (1973)). At the middles of those curves, from 0.4 to 78 eV, r²SCAN's closest approach is off by a mean 5.4% (the mark was 5%, the signed mean is +3.7% and the worst 13%), CCSD(T)'s by 5.4% and the ZBL formula's by 9.7%. In its changes between pairs, of a mean 0.61 Å, r²SCAN is off by 21% (the mark was a third), with the right sign in 219 of the 222 over 0.1 Å.", "free_atoms_in_r²SCAN": {"Be": {"spin": 0, "highest_filled_level_eV": -5.75}, "Ru": {"spin": 4, "highest_filled_level_eV": -4.29}}, "energies_eV": [{"distance_Å": 0.125, "r²SCAN": 8158.1, "LDA": 8152.9, "PBE0": 8156.9, "ωB97M-V": 8158.0, "Hartree–Fock": 8161.7, "MP2": 8157.3, "CCSD(T)": 8158.4, "ZBL": 8419.1, "Kr–C": 8321.7, "Molière": 7967.5}, {"distance_Å": 0.15, "r²SCAN": 5899.5, "LDA": 5894.8, "PBE0": 5898.6, "ωB97M-V": 5899.5, "Hartree–Fock": 5903.2, "MP2": 5898.4, "CCSD(T)": 5899.6, "ZBL": 6119.8, "Kr–C": 6040.0, "Molière": 5792.5}, {"distance_Å": 0.2, "r²SCAN": 3460.9, "LDA": 3455.6, "PBE0": 3460.2, "ωB97M-V": 3461.0, "Hartree–Fock": 3465.7, "MP2": 3460.0, "CCSD(T)": 3461.3, "ZBL": 3552.3, "Kr–C": 3516.4, "Molière": 3394.4}, {"distance_Å": 0.25, "r²SCAN": 2243.9, "LDA": 2238.0, "PBE0": 2243.6, "ωB97M-V": 2244.5, "Hartree–Fock": 2250.8, "MP2": 2244.1, "CCSD(T)": 2245.5, "ZBL": 2237.4, "Kr–C": 2232.1, "Molière": 2185.5}, {"distance_Å": 0.3, "r²SCAN": 1509.6, "LDA": 1504.3, "PBE0": 1509.3, "ωB97M-V": 1509.9, "Hartree–Fock": 1515.9, "MP2": 1509.5, "CCSD(T)": 1510.8, "ZBL": 1488.3, "Kr–C": 1498.4, "Molière": 1500.5}, {"distance_Å": 0.35, "r²SCAN": 1034.4, "LDA": 1030.0, "PBE0": 1034.2, "ωB97M-V": 1034.5, "Hartree–Fock": 1039.5, "MP2": 1033.7, "CCSD(T)": 1034.9, "ZBL": 1030.6, "Kr–C": 1046.2, "Molière": 1078.4}, {"distance_Å": 0.4, "r²SCAN": 724.9, "LDA": 721.1, "PBE0": 724.8, "ωB97M-V": 725.0, "Hartree–Fock": 729.4, "MP2": 724.0, "CCSD(T)": 725.1, "ZBL": 736.4, "Kr–C": 752.3, "Molière": 801.4}, {"distance_Å": 0.45, "r²SCAN": 520.6, "LDA": 517.0, "PBE0": 520.6, "ωB97M-V": 520.7, "Hartree–Fock": 524.7, "MP2": 519.6, "CCSD(T)": 520.7, "ZBL": 539.6, "Kr–C": 553.8, "Molière": 610.5}, {"distance_Å": 0.5, "r²SCAN": 382.9, "LDA": 379.4, "PBE0": 382.8, "ωB97M-V": 382.9, "Hartree–Fock": 386.8, "MP2": 382.0, "CCSD(T)": 383.0, "ZBL": 403.8, "Kr–C": 415.5, "Molière": 473.8}, {"distance_Å": 0.6, "r²SCAN": 219.2, "LDA": 215.8, "PBE0": 219.1, "ωB97M-V": 219.3, "Hartree–Fock": 223.1, "MP2": 218.5, "CCSD(T)": 219.5, "ZBL": 237.8, "Kr–C": 245.0, "Molière": 297.1}, {"distance_Å": 0.7, "r²SCAN": 130.4, "LDA": 127.2, "PBE0": 130.3, "ωB97M-V": 130.4, "Hartree–Fock": 134.3, "MP2": 129.9, "CCSD(T)": 130.8, "ZBL": 147.3, "Kr–C": 151.7, "Molière": 193.2}, {"distance_Å": 0.8, "r²SCAN": 77.87, "LDA": 74.83, "PBE0": 77.74, "ωB97M-V": 77.79, "Hartree–Fock": 81.69, "MP2": 77.32, "CCSD(T)": 78.28, "ZBL": 94.87, "Kr–C": 97.51, "Molière": 128.7}, {"distance_Å": 0.9, "r²SCAN": 46.4, "LDA": 43.56, "PBE0": 46.29, "ωB97M-V": 46.27, "Hartree–Fock": 50.21, "MP2": 45.81, "CCSD(T)": 46.78, "ZBL": 62.92, "Kr–C": 64.58, "Molière": 87.27}, {"distance_Å": 1.0, "r²SCAN": 27.92, "LDA": 25.24, "PBE0": 27.87, "ωB97M-V": 27.78, "Hartree–Fock": 31.47, "MP2": 27.29, "CCSD(T)": 28.28, "ZBL": 42.72, "Kr–C": 43.78, "Molière": 59.95}, {"distance_Å": 1.1, "r²SCAN": 16.68, "LDA": 14.74, "PBE0": 16.91, "ωB97M-V": 16.93, "Hartree–Fock": 19.8, "MP2": 16.66, "CCSD(T)": 17.36, "ZBL": 29.57, "Kr–C": 30.24, "Molière": 41.62}, {"distance_Å": 1.2, "r²SCAN": 9.776, "LDA": 8.031, "PBE0": 10.03, "ωB97M-V": 10.0, "Hartree–Fock": 12.81, "MP2": 10.04, "CCSD(T)": 10.43, "ZBL": 20.82, "Kr–C": 21.19, "Molière": 29.13}, {"distance_Å": 1.3, "r²SCAN": 5.555, "LDA": 3.894, "PBE0": 5.592, "ωB97M-V": 5.511, "Hartree–Fock": 8.191, "MP2": 5.233, "CCSD(T)": 5.78, "ZBL": 14.87, "Kr–C": 15.03, "Molière": 20.54}, {"distance_Å": 1.4, "r²SCAN": 2.408, "LDA": 0.848, "PBE0": 2.478, "ωB97M-V": 2.397, "Hartree–Fock": 5.086, "MP2": 2.049, "CCSD(T)": 2.63, "ZBL": 10.77, "Kr–C": 10.77, "Molière": 14.57}, {"distance_Å": 1.5, "r²SCAN": 0.433, "LDA": -1.04, "PBE0": 0.538, "ωB97M-V": 0.46, "Hartree–Fock": 3.157, "MP2": 0.05, "CCSD(T)": 0.664, "ZBL": 7.893, "Kr–C": 7.772, "Molière": 10.38}, {"distance_Å": 1.6, "r²SCAN": -0.782, "LDA": -2.173, "PBE0": -0.641, "ωB97M-V": -0.714, "Hartree–Fock": 1.978, "MP2": -1.181, "CCSD(T)": -0.533, "ZBL": 5.85, "Kr–C": 5.646, "Molière": 7.435}, {"distance_Å": 1.8, "r²SCAN": -1.872, "LDA": -3.092, "PBE0": -1.658, "ωB97M-V": -1.709, "Hartree–Fock": 0.857, "MP2": -2.193, "CCSD(T)": -1.548, "ZBL": 3.315, "Kr–C": 3.025, "Molière": 3.855}], "closest_approach": {"about": "The turning point of a head-on collision with that energy in the centre-of-mass frame, by interpolating each method's energies.", "values": [{"energy_eV": 1, "distance_Å": {"r²SCAN": 1.466, "LDA": 1.394, "PBE0": 1.471, "ωB97M-V": 1.467, "Hartree–Fock": 1.761, "MP2": 1.447, "CCSD(T)": 1.479, "ZBL": 2.269, "Kr–C": 2.167, "Molière": 2.223}, "formulas'_errors_in_%_of_r²SCAN's_distance": {"ZBL": 54.8, "Kr–C": 47.8, "Molière": 51.6}, "of_the_methods_but_Hartree–Fock": {"spread_in_%_of_r²SCAN's_distance": 5.8, "against_ZBL": "all stop the atoms closer together"}}, {"energy_eV": 3, "distance_Å": {"r²SCAN": 1.377, "LDA": 1.326, "PBE0": 1.38, "ωB97M-V": 1.377, "Hartree–Fock": 1.511, "MP2": 1.365, "CCSD(T)": 1.386, "ZBL": 1.837, "Kr–C": 1.803, "Molière": 1.877}, "formulas'_errors_in_%_of_r²SCAN's_distance": {"ZBL": 33.3, "Kr–C": 30.9, "Molière": 36.3}, "of_the_methods_but_Hartree–Fock": {"spread_in_%_of_r²SCAN's_distance": 4.3, "against_ZBL": "all stop the atoms closer together"}}, {"energy_eV": 10, "distance_Å": {"r²SCAN": 1.196, "LDA": 1.165, "PBE0": 1.201, "ωB97M-V": 1.2, "Hartree–Fock": 1.256, "MP2": 1.201, "CCSD(T)": 1.208, "ZBL": 1.424, "Kr–C": 1.422, "Molière": 1.511}, "formulas'_errors_in_%_of_r²SCAN's_distance": {"ZBL": 19.0, "Kr–C": 19.0, "Molière": 26.4}, "of_the_methods_but_Hartree–Fock": {"spread_in_%_of_r²SCAN's_distance": 3.5, "against_ZBL": "all stop the atoms closer together"}}, {"energy_eV": 30, "distance_Å": {"r²SCAN": 0.986, "LDA": 0.968, "PBE0": 0.985, "ωB97M-V": 0.985, "Hartree–Fock": 1.01, "MP2": 0.981, "CCSD(T)": 0.988, "ZBL": 1.096, "Kr–C": 1.102, "Molière": 1.192}, "formulas'_errors_in_%_of_r²SCAN's_distance": {"ZBL": 11.2, "Kr–C": 11.8, "Molière": 20.9}, "of_the_methods_but_Hartree–Fock": {"spread_in_%_of_r²SCAN's_distance": 2.0, "against_ZBL": "all stop the atoms closer together"}}, {"energy_eV": 100, "distance_Å": {"r²SCAN": 0.751, "LDA": 0.745, "PBE0": 0.751, "ωB97M-V": 0.751, "Hartree–Fock": 0.759, "MP2": 0.75, "CCSD(T)": 0.752, "ZBL": 0.788, "Kr–C": 0.794, "Molière": 0.865}, "formulas'_errors_in_%_of_r²SCAN's_distance": {"ZBL": 4.8, "Kr–C": 5.7, "Molière": 15.0}, "of_the_methods_but_Hartree–Fock": {"spread_in_%_of_r²SCAN's_distance": 0.9, "against_ZBL": "all stop the atoms closer together"}}, {"energy_eV": 300, "distance_Å": {"r²SCAN": 0.542, "LDA": 0.54, "PBE0": 0.542, "ωB97M-V": 0.542, "Hartree–Fock": 0.545, "MP2": 0.542, "CCSD(T)": 0.543, "ZBL": 0.555, "Kr–C": 0.56, "Molière": 0.598}, "formulas'_errors_in_%_of_r²SCAN's_distance": {"ZBL": 2.3, "Kr–C": 3.3, "Molière": 10.2}, "of_the_methods_but_Hartree–Fock": {"spread_in_%_of_r²SCAN's_distance": 0.4, "against_ZBL": "all stop the atoms closer together"}}, {"energy_eV": 1000, "distance_Å": {"r²SCAN": 0.3546, "LDA": 0.354, "PBE0": 0.3546, "ωB97M-V": 0.3546, "Hartree–Fock": 0.3553, "MP2": 0.3545, "CCSD(T)": 0.3547, "ZBL": 0.3543, "Kr–C": 0.3566, "Molière": 0.3623}, "formulas'_errors_in_%_of_r²SCAN's_distance": {"ZBL": -0.1, "Kr–C": 0.6, "Molière": 2.1}, "of_the_methods_but_Hartree–Fock": {"spread_in_%_of_r²SCAN's_distance": 0.2, "against_ZBL": "they disagree on the sign"}}, {"energy_eV": 3000, "distance_Å": {"r²SCAN": 0.2156, "LDA": 0.2154, "PBE0": 0.2156, "ωB97M-V": 0.2157, "Hartree–Fock": 0.2159, "MP2": 0.2156, "CCSD(T)": 0.2157, "ZBL": 0.2175, "Kr–C": 0.2166, "Molière": 0.2132}, "formulas'_errors_in_%_of_r²SCAN's_distance": {"ZBL": 0.8, "Kr–C": 0.5, "Molière": -1.2}, "of_the_methods_but_Hartree–Fock": {"spread_in_%_of_r²SCAN's_distance": 0.1, "against_ZBL": "all stop the atoms closer together"}}]}, "momentum_transfer_cross_section": {"about": "The classical scattering integral of 1 − cos θ over the impact area, at that energy in the centre-of-mass frame, by our own quadrature. A calculated curve counts only where it's positive, so the pair's attraction is left out. The nuclear stopping is the energy that the moving atom loses to one at rest, integrated over the impact area, and so is that area times half its loss in a head-on collision. It's for the elements' mean masses, and leaves out electronic stopping.", "values": [{"energy_eV": 100, "area_Å²": {"r²SCAN": 2.14, "LDA": 2.09, "PBE0": 2.13, "ωB97M-V": 2.13, "MP2": 2.13, "CCSD(T)": 2.14, "ZBL": 2.42, "Kr–C": 2.46, "Molière": 2.91}, "formulas'_errors_in_%_of_r²SCAN's_area": {"ZBL": 13.2, "Kr–C": 15.1, "Molière": 36.4}, "nuclear_stopping": {"Be on Ru": {"energy_in_the_laboratory_eV": 109, "eV_Å²": {"r²SCAN": 35.0, "ZBL": 39.6}}, "Ru on Be": {"energy_in_the_laboratory_eV": 1221, "eV_Å²": {"r²SCAN": 392.0, "ZBL": 444.0}}}}, {"energy_eV": 300, "area_Å²": {"r²SCAN": 1.19, "LDA": 1.17, "PBE0": 1.19, "ωB97M-V": 1.19, "MP2": 1.18, "CCSD(T)": 1.19, "ZBL": 1.25, "Kr–C": 1.28, "Molière": 1.49}, "formulas'_errors_in_%_of_r²SCAN's_area": {"ZBL": 5.5, "Kr–C": 7.6, "Molière": 25.8}, "nuclear_stopping": {"Be on Ru": {"energy_in_the_laboratory_eV": 327, "eV_Å²": {"r²SCAN": 58.3, "ZBL": 61.5}}, "Ru on Be": {"energy_in_the_laboratory_eV": 3664, "eV_Å²": {"r²SCAN": 653.0, "ZBL": 690.0}}}}, {"energy_eV": 1000, "area_Å²": {"r²SCAN": 0.534, "LDA": 0.532, "PBE0": 0.534, "ωB97M-V": 0.534, "MP2": 0.533, "CCSD(T)": 0.534, "ZBL": 0.542, "Kr–C": 0.552, "Molière": 0.598}, "formulas'_errors_in_%_of_r²SCAN's_area": {"ZBL": 1.6, "Kr–C": 3.4, "Molière": 12.1}, "nuclear_stopping": {"Be on Ru": {"energy_in_the_laboratory_eV": 1089, "eV_Å²": {"r²SCAN": 87.4, "ZBL": 88.8}}, "Ru on Be": {"energy_in_the_laboratory_eV": 12215, "eV_Å²": {"r²SCAN": 980.0, "ZBL": 996.0}}}}, {"energy_eV": 3000, "area_Å²": {"r²SCAN": 0.223, "LDA": 0.222, "PBE0": 0.223, "ωB97M-V": 0.223, "MP2": 0.223, "CCSD(T)": 0.223, "ZBL": 0.222, "Kr–C": 0.222, "Molière": 0.223}, "formulas'_errors_in_%_of_r²SCAN's_area": {"ZBL": -0.5, "Kr–C": -0.1, "Molière": 0.1}, "nuclear_stopping": {"Be on Ru": {"energy_in_the_laboratory_eV": 3268, "eV_Å²": {"r²SCAN": 109.0, "ZBL": 109.0}}, "Ru on Be": {"energy_in_the_laboratory_eV": 36644, "eV_Å²": {"r²SCAN": 1230.0, "ZBL": 1220.0}}}}]}, "electronic_states": {"about": "In r²SCAN. The screening is the energy as a share of the bare nuclei's repulsion. The spin is the excess of electrons with one spin over those with the other, or 2S. Where S² is well over S(S + 1), the determinant mixes several spin states, and its spin needn't be the true ground state's. Other methods' spins are given where their lowest configuration's differs. A dipole is positive if the second atom's end is. The next configuration's energy is over the lowest's, and is given only where one that was run lies within 1 eV. It has to differ in its numbers of σ, π, δ or φ electrons, or of doubly filled orbitals.", "values": [{"distance_Å": 0.125, "screening": 0.402, "electrons": "20 σ, 20 π, 8 δ", "spin": 0, "S²": 0.0, "highest_filled_level_eV": -5.28, "dipole_D": 1.78, "starts_tried": 4}, {"distance_Å": 0.15, "screening": 0.349, "electrons": "20 σ, 20 π, 8 δ", "spin": 0, "S²": 0.0, "highest_filled_level_eV": -5.32, "dipole_D": 1.8, "starts_tried": 5}, {"distance_Å": 0.2, "screening": 0.273, "electrons": "20 σ, 20 π, 8 δ", "spin": 0, "S²": 0.0, "highest_filled_level_eV": -5.37, "dipole_D": 1.81, "starts_tried": 5}, {"distance_Å": 0.25, "screening": 0.221, "electrons": "20 σ, 20 π, 8 δ", "spin": 0, "S²": 0.0, "highest_filled_level_eV": -5.33, "dipole_D": 1.83, "starts_tried": 6}, {"distance_Å": 0.3, "screening": 0.179, "electrons": "20 σ, 20 π, 8 δ", "spin": 0, "S²": 0.0, "highest_filled_level_eV": -5.25, "dipole_D": 1.85, "starts_tried": 6}, {"distance_Å": 0.35, "screening": 0.143, "electrons": "20 σ, 20 π, 8 δ", "spin": 0, "S²": 0.0, "highest_filled_level_eV": -5.35, "dipole_D": 2.0, "starts_tried": 6}, {"distance_Å": 0.4, "screening": 0.114, "electrons": "20 σ, 20 π, 8 δ", "spin": 0, "S²": 0.0, "highest_filled_level_eV": -5.58, "dipole_D": 2.26, "starts_tried": 5}, {"distance_Å": 0.45, "screening": 0.0924, "electrons": "20 σ, 20 π, 8 δ", "spin": 0, "S²": 0.0, "highest_filled_level_eV": -5.26, "dipole_D": 2.54, "starts_tried": 8}, {"distance_Å": 0.5, "screening": 0.0755, "electrons": "20 σ, 20 π, 8 δ", "spin": 0, "S²": 0.0, "highest_filled_level_eV": -4.98, "dipole_D": 2.8, "starts_tried": 8}, {"distance_Å": 0.6, "screening": 0.0519, "electrons": "20 σ, 20 π, 8 δ", "spin": 0, "S²": 0.0, "highest_filled_level_eV": -4.63, "dipole_D": 3.17, "starts_tried": 9}, {"distance_Å": 0.7, "screening": 0.036, "electrons": "20 σ, 20 π, 8 δ", "spin": 0, "S²": 0.0, "highest_filled_level_eV": -4.39, "dipole_D": 3.25, "starts_tried": 9}, {"distance_Å": 0.8, "screening": 0.0246, "electrons": "20 σ, 20 π, 8 δ", "spin": 0, "S²": 0.0, "highest_filled_level_eV": -4.16, "dipole_D": 3.06, "starts_tried": 13}, {"distance_Å": 0.9, "screening": 0.0165, "electrons": "20 σ, 20 π, 8 δ", "spin": 0, "S²": 0.0, "highest_filled_level_eV": -3.93, "dipole_D": 2.74, "starts_tried": 13}, {"distance_Å": 1.0, "screening": 0.011, "electrons": "20 σ, 20 π, 8 δ", "spin": 0, "S²": 0.0, "highest_filled_level_eV": -3.73, "dipole_D": 2.39, "spin_in_other_methods": {"Hartree–Fock": 2}, "next_configuration_eV": 0.4, "starts_tried": 15}, {"distance_Å": 1.1, "screening": 0.00724, "electrons": "21 σ, 20 π, 7 δ", "spin": 2, "S²": 2.02, "highest_filled_level_eV": -4.74, "dipole_D": 0.58, "spin_in_other_methods": {"LDA": 0, "MP2": 0}, "next_configuration_eV": 0.62, "starts_tried": 18}, {"distance_Å": 1.2, "screening": 0.00463, "electrons": "21 σ, 20 π, 7 δ", "spin": 2, "S²": 2.01, "highest_filled_level_eV": -4.98, "dipole_D": 1.3, "next_configuration_eV": 0.79, "starts_tried": 17}, {"distance_Å": 1.3, "screening": 0.00285, "electrons": "22 σ, 20 π, 6 δ", "spin": 2, "S²": 2.1, "highest_filled_level_eV": -5.18, "dipole_D": 1.13, "next_configuration_eV": 0.12, "starts_tried": 19}, {"distance_Å": 1.4, "screening": 0.00133, "electrons": "22 σ, 20 π, 6 δ", "spin": 2, "S²": 2.15, "highest_filled_level_eV": -5.17, "dipole_D": 1.33, "next_configuration_eV": 0.58, "starts_tried": 18}, {"distance_Å": 1.5, "screening": 0.000256, "electrons": "22 σ, 20 π, 6 δ", "spin": 2, "S²": 2.22, "highest_filled_level_eV": -4.88, "dipole_D": 1.45, "next_configuration_eV": 0.49, "starts_tried": 17}, {"distance_Å": 1.6, "screening": -0.000494, "electrons": "22 σ, 20 π, 6 δ", "spin": 2, "S²": 2.31, "highest_filled_level_eV": -4.65, "dipole_D": 1.54, "next_configuration_eV": 0.4, "starts_tried": 16}, {"distance_Å": 1.8, "screening": -0.00133, "electrons": "22 σ, 20 π, 6 δ", "spin": 2, "S²": 2.5, "highest_filled_level_eV": -4.34, "dipole_D": 1.74, "spin_in_other_methods": {"Hartree–Fock": 4}, "next_configuration_eV": 0.29, "starts_tried": 19}]}, "convergence_with_the_basis": [{"distance_Å": 0.2, "r²SCAN_eV": {"double_zeta": 3472.2, "triple_zeta": 3460.9, "quadruple_zeta": 3459.9}, "triple_over_quadruple_in_%": 0.0}, {"distance_Å": 0.5, "r²SCAN_eV": {"double_zeta": 384.8, "triple_zeta": 382.9, "quadruple_zeta": 382.6}, "triple_over_quadruple_in_%": 0.1}, {"distance_Å": 1.0, "r²SCAN_eV": {"double_zeta": 28.58, "triple_zeta": 27.92, "quadruple_zeta": 27.85}, "triple_over_quadruple_in_%": 0.3}, {"distance_Å": 1.4, "r²SCAN_eV": {"double_zeta": 2.483, "triple_zeta": 2.408, "quadruple_zeta": 2.405}, "triple_over_quadruple_in_%": 0.1}], "against_VASP": {"about": "How close VASP's PAW files can come. These are other runs than those above: r²SCAN without spin and with Fermi smearing of 0.3 eV, for the pair and its atoms, so that both codes treat spin and occupations alike. The values are free energies. VASP had its PBE-made files, a cubic box of 11 Å and the stated cutoff. Its error is against PySCF with all electrons, and includes those of its frozen cores, its overlapping spheres, its cutoff and its box, and that of PySCF's basis. The box's reached 3.5% in tests with Cs, at 3 eV. VASP's error is given as a percentage only where the all-electron repulsion is over 3 eV. A null is a run that didn't converge or finish, as VASP's may not where its spheres overlap far.", "values": [{"distance_Å": 0.6, "all_electrons_eV": 217.8, "VASP_eV": {"Be and Ru at 400 eV": 98.9, "Be_sv and Ru_pv at 400 eV": 274.4, "Be_sv_GW and Ru_sv_GW at 900 eV": 272.9}, "error_in_%": {"Be and Ru at 400 eV": -54.6, "Be_sv and Ru_pv at 400 eV": 26.0, "Be_sv_GW and Ru_sv_GW at 900 eV": 25.3}}, {"distance_Å": 0.7, "all_electrons_eV": 129.0, "VASP_eV": {"Be and Ru at 400 eV": 63.91, "Be_sv and Ru_pv at 400 eV": 159.1, "Be_sv_GW and Ru_sv_GW at 900 eV": 149.9}, "error_in_%": {"Be and Ru at 400 eV": -50.5, "Be_sv and Ru_pv at 400 eV": 23.3, "Be_sv_GW and Ru_sv_GW at 900 eV": 16.2}}, {"distance_Å": 0.8, "all_electrons_eV": 76.44, "VASP_eV": {"Be and Ru at 400 eV": 41.66, "Be_sv and Ru_pv at 400 eV": 87.13, "Be_sv_GW and Ru_sv_GW at 900 eV": 84.51}, "error_in_%": {"Be and Ru at 400 eV": -45.5, "Be_sv and Ru_pv at 400 eV": 14.0, "Be_sv_GW and Ru_sv_GW at 900 eV": 10.6}}, {"distance_Å": 0.9, "all_electrons_eV": 44.94, "VASP_eV": {"Be and Ru at 400 eV": 26.93, "Be_sv and Ru_pv at 400 eV": 45.99, "Be_sv_GW and Ru_sv_GW at 900 eV": 48.5}, "error_in_%": {"Be and Ru at 400 eV": -40.1, "Be_sv and Ru_pv at 400 eV": 2.3, "Be_sv_GW and Ru_sv_GW at 900 eV": 7.9}}, {"distance_Å": 1.0, "all_electrons_eV": 26.36, "VASP_eV": {"Be and Ru at 400 eV": 17.23, "Be_sv and Ru_pv at 400 eV": 24.47, "Be_sv_GW and Ru_sv_GW at 900 eV": 27.98}, "error_in_%": {"Be and Ru at 400 eV": -34.7, "Be_sv and Ru_pv at 400 eV": -7.2, "Be_sv_GW and Ru_sv_GW at 900 eV": 6.1}}, {"distance_Å": 1.1, "all_electrons_eV": 15.4, "VASP_eV": {"Be and Ru at 400 eV": 10.87, "Be_sv and Ru_pv at 400 eV": 13.64, "Be_sv_GW and Ru_sv_GW at 900 eV": 16.09}, "error_in_%": {"Be and Ru at 400 eV": -29.4, "Be_sv and Ru_pv at 400 eV": -11.4, "Be_sv_GW and Ru_sv_GW at 900 eV": 4.5}}, {"distance_Å": 1.2, "all_electrons_eV": 8.643, "VASP_eV": {"Be and Ru at 400 eV": 6.572, "Be_sv and Ru_pv at 400 eV": 7.964, "Be_sv_GW and Ru_sv_GW at 900 eV": 8.97}, "error_in_%": {"Be and Ru at 400 eV": -24.0, "Be_sv and Ru_pv at 400 eV": -7.9, "Be_sv_GW and Ru_sv_GW at 900 eV": 3.8}}, {"distance_Å": 1.3, "all_electrons_eV": 4.282, "VASP_eV": {"Be and Ru at 400 eV": 3.485, "Be_sv and Ru_pv at 400 eV": 4.441, "Be_sv_GW and Ru_sv_GW at 900 eV": 4.473}, "error_in_%": {"Be and Ru at 400 eV": -18.6, "Be_sv and Ru_pv at 400 eV": 3.7, "Be_sv_GW and Ru_sv_GW at 900 eV": 4.5}}, {"distance_Å": 1.4, "all_electrons_eV": 1.372, "VASP_eV": {"Be and Ru at 400 eV": 1.159, "Be_sv and Ru_pv at 400 eV": 1.814, "Be_sv_GW and Ru_sv_GW at 900 eV": 1.488}}, {"distance_Å": 1.5, "all_electrons_eV": -0.554, "VASP_eV": {"Be and Ru at 400 eV": -0.557, "Be_sv and Ru_pv at 400 eV": -0.193, "Be_sv_GW and Ru_sv_GW at 900 eV": -0.483}}, {"distance_Å": 1.6, "all_electrons_eV": -1.762, "VASP_eV": {"Be and Ru at 400 eV": -1.718, "Be_sv and Ru_pv at 400 eV": -1.565, "Be_sv_GW and Ru_sv_GW at 900 eV": -1.72}}, {"distance_Å": 1.8, "all_electrons_eV": -2.834, "VASP_eV": {"Be and Ru at 400 eV": -2.802, "Be_sv and Ru_pv at 400 eV": -2.797, "Be_sv_GW and Ru_sv_GW at 900 eV": -2.812}}]}, "run_times": ["a free atom's levels in PySCF, in r²SCAN and then Hartree–Fock, to choose its frozen core, 2 runs (1 atoms): 2 to 31 s each on 16 vCPUs (AMD EPYC).", "all-electron runs of a free atom in PySCF: a search of its configurations in r²SCAN, and then LDA, PBE0, ωB97M-V, Hartree–Fock, MP2 and CCSD(T), 2 runs (1 atoms): 8 to 191 s each on 16 vCPUs (AMD EPYC).", "all-electron runs of the pair at each distance in PySCF: a search of its configurations in r²SCAN, and then LDA, PBE0, ωB97M-V, Hartree–Fock, MP2 and CCSD(T) (2 atoms): 2,049 s on 32 vCPUs (Intel Xeon).", "a search of the pair's configurations, in all-electron Hartree–Fock in PySCF (2 atoms): 606 s on 16 vCPUs (AMD EPYC).", "all-electron runs of a free atom in PySCF, from each high-spin filling of its s and d orbitals: r²SCAN, LDA, PBE0, ωB97M-V, Hartree–Fock, MP2 and CCSD(T) (1 atoms): 542 s on 16 vCPUs (AMD EPYC).", "all-electron r²SCAN single points without spin in PySCF, of the pair and its atoms (2 atoms): 66 s on 16 vCPUs (AMD EPYC)."]}